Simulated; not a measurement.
{"formula": "Sr5CaSe6", "space_group": "C2/m", "property": "orbital make-up of the electronic states", "method": {"name": "r²SCAN+rVV10, with Löwdin's projections of the states", "program": "our DFT code", "known_error": "In our tests on 61 crystals, our DFT code and VASP agreed within 0.05 eV on a centre and 1 point on a share nine times in ten, but another choice of orbitals often changes a share by 10 to 60% of itself, and typically moves a centre by 0.1 eV, or by 0.3 for an early metal's d and 0.7 for a metal's p."}, "notes": ["Our DFT code projects the states on free atoms' orbitals, made orthogonal by Löwdin's method, and our own script averages over energy, so counts and shares are approximate.", "A shell's centre is the mean energy of the middle 80% of its filled states, over all its element's atoms, and its marks are the means around their 10% and 90% points. Its count includes its share of the bonds, so a formally empty shell has one too.", "Energies are from the valence-band top, and states are counted down to −17 eV. A shell may have gaps between its marks, so its centre is a mean and needn't be a level. Weight in a distant band can pull a mark far out, and the centre too.", "The shares of the highest filled and the lowest empty state are means over any states that are degenerate with them. Those within 0.3 eV can differ, since a flatter band nearby can outweigh that state.", "The rest of the states lies in shells that aren't named, such as most elements' outer s, or in no orbital, as between the atoms. Most metals' empty p shells aren't projected on, so their neighbours' counts and shares take in part of that weight.", "The empty d shells of Sr and Ca are projected on for the shares, and not for the counts.", "The d shells of Sr and Ca are wide enough to take in part of the neighbours' states, so their weight in the filled states can be too high.", "These states are calculated without spin–orbit coupling, which would split Se 4p.", "The remaining notes are on the crystal's structure and ground state.", "The gap in r²SCAN+rVV10 is typically 20 to 30% too narrow, by our tests."], "values": {"filled_shells": {"Se 4p": {"electrons_per_atom": 5.5, "centre_eV": -1.24, "lower_mark_eV": -2.2, "upper_mark_eV": -0.6}}, "shares_within_0.3_eV_of_the_valence_band_top_percent": {"Se 4p": 93, "Sr 4d": 5, "Ca 3d": 1, "the rest": 1}, "shares_within_0.3_eV_of_the_conduction_band_bottom_percent": {"Sr 4d": 82, "Ca 3d": 13, "Se 4p": 2, "the rest": 3}, "shares_of_the_highest_filled_state_percent": {"Se 4p": 99, "the rest": 1}, "shares_of_the_lowest_empty_state_percent": {"Sr 4d": 84, "Ca 3d": 13, "the rest": 2}}, "structure": {"cell": {"a": 7.581, "b": 13.13, "c": 7.579, "beta": 109.49}, "sites": [["Sr", "2a", 0, 0, 0], ["Sr", "4g", 0, 0.3324, 0], ["Sr", "4h", 0, 0.1665, 0.5], ["Ca", "2d", 0, 0.5, 0.5], ["Se", "4i", 0.256, 0, 0.7455], ["Se", "8j", 0.2449, 0.3369, 0.7457]], "relaxed_in": "r²SCAN+rVV10", "starting_structure": "a calculated one from the Alexandria database"}, "ground_state": {"method": "r²SCAN+rVV10", "program": "our DFT code", "energy_above_hull_meV_per_atom": 8, "magnetic_order": "none"}, "run_times": {"this_property": ["Our DFT code, r²SCAN+rVV10 single point with density of states, 2 runs (12 atoms, 4×4×4 k-mesh, 648-point k-mesh for the density of states): 37 to 42 s each on 16 vCPUs (AMD EPYC).", "Of these, the runs added for the analysis of the shells (methods run: r²SCAN+rVV10) used 9.9 vCPU-minutes.", "Of these, the runs added for the analysis of the band edges (methods run: r²SCAN+rVV10) used 11 vCPU-minutes.", "A calculation may also rest on runs that weren't added for it."]}}